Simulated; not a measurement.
{"formula": "Mg3Ag4", "space_group": "R-3", "property": "orbital make-up of the electronic states", "method": {"name": "r²SCAN, with Löwdin's projections of the states", "program": "our DFT code", "known_error": "In our tests on 61 crystals, our DFT code and VASP agreed within 0.05 eV on a centre and 1 point on a share nine times in ten, but another choice of orbitals often changes a share by 10 to 60% of itself, and typically moves a centre by 0.1 eV, or by 0.3 for an early metal's d and 0.7 for a metal's p."}, "notes": ["Our DFT code projects the states on free atoms' orbitals, made orthogonal by Löwdin's method, and our own script averages over energy, so counts and shares are approximate.", "A shell's centre is the mean energy of the middle 80% of its filled states, over all its element's atoms, and its marks are the means around their 10% and 90% points. Its count includes its share of the bonds, so a formally empty shell has one too.", "Energies are from the Fermi level, and states are counted down to −12 eV. A shell may have gaps between its marks, so its centre is a mean and needn't be a level. Weight in a distant band can pull a mark far out, and the centre too.", "Densities of states are of both spins, and are converged to about 5%, except beside narrow peaks and in dips. Those at the Fermi level are averaged over about 0.1 eV, so beside a steep edge they take in its tail."], "caution": "Some of these results are doubtful; see the notes after them.", "structure": {"cell": {"a": 12.32, "c": 5.702}, "sites": [["Mg", "18f", 0.0469, 0.2346, 0.1748], ["Ag", "3a", 0, 0, 0], ["Ag", "3b", 0, 0, 0.5], ["Ag", "18f", 0.0486, 0.2422, 0.6716]], "relaxed_in": "r²SCAN", "starting_structure": "a calculated one from the Alexandria database"}, "values": {"filled_shells": {"Ag 4d": {"electrons_per_atom": 9.9, "centre_eV": -5.25, "lower_mark_eV": -6.1, "upper_mark_eV": -4.2}}, "states_at_the_fermi_level_per_eV_per_atom": 0.26, "mean_states_per_eV_per_atom_in_ranges_from_the_fermi_level": {"−1.5 to 0 eV": 0.3, "−0.3 to 0 eV": 0.29, "0 to 0.3 eV": 0.26, "0 to 1.5 eV": 0.24}, "shares_at_the_fermi_level_percent": {"Ag 4d": 6, "the rest": 94}, "states_at_the_fermi_level_per_eV_per_atom_of_its_element": {"Ag 4d": 0.026}}, "ground_state": {"method": "r²SCAN", "program": "our DFT code", "energy_above_hull_meV_per_atom": 12, "magnetic_order": "none"}, "notes_on_the_results": {"notes": ["Within 1.5 eV of the Fermi level the density of states, per eV and atom and averaged over about 0.1 eV, is highest (0.32) at −0.95 eV. Within 1.5 eV of the Fermi level it is lowest (0.21) at +1.10 eV.", "The rest of the states lies in shells that aren't named, such as most elements' outer s, or in no orbital, as between the atoms. At the Fermi level it is so large that the named shells are a poor description. Most metals' empty p shells aren't projected on, so their neighbours' counts and shares take in part of that weight."]}, "run_times": {"this_property": ["Our DFT code, r²SCAN single point with density of states (14 atoms, 7×7×7 k-mesh, 13×13×13 k-mesh for the density of states): 81 s on 16 vCPUs (Intel Xeon)."]}}